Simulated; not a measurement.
{"what": "The passage of one Zr atom through monolayer h-BN with a single N vacancy.", "series": ["Metals through monolayer h-BN with a single N vacancy (the metal changes)", "Zr through openings in monolayer h-BN (the opening changes)"], "method": "Plane-wave PAW DFT in our DFT code, with a smooth cutoff about 510 eV, Gaussian smearing of 0.01 eV, a dipole correction and a search for lower electronic states at each minimum and top. Structures, and every value that names no other method, are from r²SCAN+rVV10 on Γ alone, at its own lattice constant. The values of HSE06+rVV10, rev-vdW-DF2, RPBE are single points at those structures, and not their own minima or saddles. HSE06's rVV10 has our DFT code's own fitted damping. RPBE has no dispersion. The periodic cell is neutral, with one guest, and the sheet free-standing, with no substrate, metal film or field. Energies are static, with no zero-point or thermal terms, and with collinear spin and no spin–orbit coupling.", "search": "The learned potential PET-MAD-S 1.6 proposed the structures: it dropped the atom on up to ten spots of each face (or of one, where they're alike) and put it at 16 random places in the sheet, all within 2.3 Å of the defect's middle, and relaxed 15 ways through, of which 3 had their minima relaxed in DFT. The minima and tops given here were then relaxed in r²SCAN+rVV10, with every atom free and the cell fixed, the tops by a climbing elastic band. The atom was also dropped into the widest channel in r²SCAN+rVV10 itself. The path is the lowest over all those hops, which may be joined through copies by symmetry. Hops that looked far lower than the highest weren't climbed. No path was tried on which the atom stays behind in place of one of the sheet's, so a lower route may exist.", "lab_check": "The barriers are unchecked, as we found no measured one for a metal's passage through a known opening. Against related measurements, mostly on supported sheets or bulk crystals, r²SCAN+rVV10 missed two of our marks. Taking a top under the free atom's energy plus 0.3 eV as passable, it gave 4 of 5 reported outcomes (3 of them inferred with DFT's help), but not the only one that was blocked, Au at bilayer silica. For K on graphene it gave a binding 46% (0.46 eV) stronger, and a height just over 7% lower, than those on graphite, against marks of 25% and 7%. It met our marks on 6 bond lengths in graphene's holes (1.2% off on average; 4 are EXAFS fits of N-doped carbon powders) and on adatoms' sites and magnetism (5 of 6 right, but not Co's site).", "known_errors": "The search can miss a lower path or minimum. A second one, with other random starts and twice the effort, moved 5 of 58 random cases' barriers by over 0.1 eV: one down by 0.4 eV (53%), and four up by 8 to 14%. Another learned potential led DFT to a barrier over 0.1 eV lower in 2 of 27 (by 4 to 5%), and to such a deeper minimum in 1 of 28 (by 7% of its binding). Cells about twice as large moved 10 barriers by 0.05 eV on average (1.5% of their mean, but 45% of the smallest), and their binding energies by up to 7%, though the cases that depend most on the k-mesh weren't among them. In 4 cases VASP, on the same structures, differed by up to 0.02 eV in the barrier (at most 8%) and up to 0.13 eV in the binding energy (29% of that one).", "definitions": "A minimum counts if the guest has pulled none of the sheet's atoms from its place and lies within 3.1 Å of the defect's axis, or else only where no other was found. A landing is the lowest such one that an atom dropped from that side relaxed into, which can lie within the sheet, or at which the proposed paths stopped at over 0.5 Å from the middle on that side, if the way from there has the same top. A barrier is the path's top over that landing, so it leaves out the energy to get away again afterwards. The binding energy is the free atom's and the empty sheet's, less that of the deepest minimum that counts, which needn't lie on the path. A height is over the sheet's middle plane, as that lies about the atom. The solid metal is hcp Zr.", "empty_sheet": {"cell": "B36N35", "unstrained_lattice_constant_A": 2.499, "faces_are_alike": false, "widest_straight_channel_radius_to_the_nuclei_A": 1.39, "buckling_A": 0.49, "cell_moment_muB": {"r²SCAN+rVV10": 1.0, "HSE06+rVV10": 1.0, "rev-vdW-DF2": 1.0, "RPBE": 1.0}, "highest_filled_and_lowest_empty_level_from_the_upper_vacuum_eV": {"r²SCAN+rVV10": [-3.67, -2.22], "HSE06+rVV10": [-3.92, -2.13]}, "about": "This is the lowest form that was found from starts near the plain cut. One whose atoms have hopped to other sites could be lower.", "largest_move_as_the_opening_relaxed_A": 0.35}, "free_atom_moment_muB": {"r²SCAN+rVV10": 4.0, "HSE06+rVV10": 4.0, "rev-vdW-DF2": 2.0, "RPBE": 2.0}, "outcome": "A trap lies on the path, out of which the atom has to climb about 4.1 eV in r²SCAN+rVV10, more than the barrier from above.", "energies": {"barrier_from_above_eV": {"r²SCAN+rVV10": 3.05, "HSE06+rVV10": 3.21, "rev-vdW-DF2": 3.1, "RPBE": 3.02}, "barrier_from_below_eV": {"r²SCAN+rVV10": 3.04, "HSE06+rVV10": 3.21, "rev-vdW-DF2": 3.1, "RPBE": 3.01}, "binding_energy_eV": {"r²SCAN+rVV10": 3.6, "HSE06+rVV10": 3.99, "rev-vdW-DF2": 4.04, "RPBE": 3.33}, "top_over_the_free_atom_eV": {"r²SCAN+rVV10": -0.56, "HSE06+rVV10": -0.78, "rev-vdW-DF2": -0.93, "RPBE": -0.31}, "deepest_minimum_over_the_solid_metal_eV": {"r²SCAN+rVV10": 2.36}, "top_over_the_solid_metal_eV": {"r²SCAN+rVV10": 5.4}, "deepest_minimum_over_an_adatom_on_the_perfect_sheet_eV": {"r²SCAN+rVV10": -2.59, "HSE06+rVV10": -2.88, "rev-vdW-DF2": -2.95, "RPBE": -2.87}, "top_over_an_adatom_on_the_perfect_sheet_eV": {"r²SCAN+rVV10": 0.46, "HSE06+rVV10": 0.33, "rev-vdW-DF2": 0.16, "RPBE": 0.15}}, "agreement": {"barrier_from_above": "The 4 functionals span 0.19 eV (6% of r²SCAN+rVV10's value), and agree on the sign.", "binding_energy": "The 4 functionals span 0.71 eV (20% of r²SCAN+rVV10's value), and agree on the sign.", "top_over_the_free_atom": "The 4 functionals span 0.62 eV (111% of r²SCAN+rVV10's value), and agree on the sign."}, "landing_from_above": {"height_A": 1.98, "nearest_neighbours_A": {"B": [2.28, 2.28, 2.28]}, "guest_hirshfeld_moment_muB": 0.68, "guest_bader_charge_e": 0.93, "largest_move_of_a_sheet_atom_A": 0.97, "cell_moment_muB": {"r²SCAN+rVV10": 1.0, "HSE06+rVV10": 1.0, "rev-vdW-DF2": 1.0, "RPBE": 1.0}, "highest_filled_and_lowest_empty_level_from_the_upper_vacuum_eV": {"r²SCAN+rVV10": [-3.67, -2.7], "HSE06+rVV10": [-3.81, -2.66]}}, "landing_from_below": {"height_A": -1.98, "nearest_neighbours_A": {"B": [2.28, 2.28, 2.28]}, "guest_hirshfeld_moment_muB": 0.68, "guest_bader_charge_e": 0.93, "largest_move_of_a_sheet_atom_A": 0.76, "cell_moment_muB": {"r²SCAN+rVV10": 1.0, "HSE06+rVV10": 1.0, "rev-vdW-DF2": 1.0, "RPBE": 1.0}, "highest_filled_and_lowest_empty_level_from_the_upper_vacuum_eV": {"r²SCAN+rVV10": [-4.19, -3.23], "HSE06+rVV10": [-4.4, -3.24]}}, "top_of_the_path": {"height_A": 0.02, "nearest_neighbours_A": {"N": [2.04, 2.17, 2.42], "B": [2.1, 2.17, 2.45, 2.48]}, "guest_hirshfeld_moment_muB": 0.25, "guest_bader_charge_e": 1.76, "sheet_bonds_opened": ["B–N from 1.46 to 3.87 Å"], "largest_move_of_a_sheet_atom_A": 2.1, "cell_moment_muB": {"r²SCAN+rVV10": 1.0, "HSE06+rVV10": 1.0, "rev-vdW-DF2": 1.0, "RPBE": 1.0}, "highest_filled_and_lowest_empty_level_from_the_upper_vacuum_eV": {"r²SCAN+rVV10": [-4.12, -2.77], "HSE06+rVV10": [-4.48, -2.51]}, "energy_of_bending_the_sheet_alone_eV": 7.74}, "lower_minimum_with_an_atom_of_the_sheet_out_of_its_place": {"under_the_deepest_that_counts_eV": 1.1, "height_A": 1.12, "from_the_axis_A": 0.83, "nearest_neighbours_A": {"N": [2.0, 2.0], "B": [2.21, 2.52, 2.52, 2.75, 2.76]}, "sheet_bonds_opened": ["B–N from 1.48 to 3.05 Å", "B–N from 1.46 to 3.05 Å"], "sheet_bonds_made": ["B–B from 2.19 to 1.60 Å", "B–B from 2.44 to 1.60 Å"]}, "path": {"about": "From above to below, in r²SCAN+rVV10. Energies count from the landing from above, and the images' include the smearing's entropy.", "steps": [{"minimum_eV": 0.0, "height_A": 1.98, "nearest_neighbours_A": {"B": [2.28, 2.28, 2.28]}}, {"hop": "not climbed, as it looked far lower than the highest"}, {"minimum_eV": -1.1, "height_A": 1.12, "nearest_neighbours_A": {"N": [2.0, 2.0], "B": [2.21, 2.52, 2.52, 2.75, 2.76]}}, {"hop": "climbed", "top_eV": 3.05, "images_height_A": [1.12, 1.27, 1.57, 0.02, -0.92, -1.09, -1.41, -1.15], "images_eV": [-1.1, -0.73, 0.78, 3.05, 1.98, 1.76, 1.68, 1.73], "images_cell_moment_muB": [1.0, 1.0, 1.0, 1.0, 1.0, 1.0, 1.0, 1.0]}, {"minimum_eV": 1.73, "height_A": -1.15, "nearest_neighbours_A": {"N": [2.06, 2.39], "B": [2.18, 2.29, 2.51, 2.74]}}, {"hop": "not climbed, as it looked far lower than the highest"}, {"minimum_eV": 0.0, "height_A": -1.98, "nearest_neighbours_A": {"B": [2.28, 2.28, 2.28]}}], "crosses_this_far_from_the_axis_A": 1.1, "higher_paths_tops_eV": [3.39, 3.65]}, "structures": {"about": "Cartesian positions in Å, from r²SCAN+rVV10, of the guest and of 24 of the sheet's atoms about its way.", "cell": [[14.996, 0.0, 0.0], [-7.498, 12.987, 0.0], [0.0, 0.0, 14.0]], "empty": ["B -1.09 0.70 0.12", "B -2.47 2.87 -0.01", "N -1.21 2.15 -0.03", "B 1.24 -3.60 -0.13", "B 0.00 -1.43 -0.35", "N 1.23 -2.14 -0.17", "B 1.09 0.70 0.12", "N 2.39 0.00 0.14", "B 0.00 2.91 -0.05", "N 1.21 2.15 -0.03", "N 0.00 4.34 -0.08", "B 2.47 -1.44 0.01", "N 3.73 -2.16 0.04", "B 3.68 0.71 0.12", "N 4.96 0.00 0.12", "B 2.47 2.87 -0.01", "N 3.72 2.15 0.07", "N 2.49 4.32 -0.05", "B -3.68 0.71 0.12", "N -2.39 0.00 0.14", "N -3.72 2.15 0.07", "B -1.24 -3.60 -0.13", "B -2.47 -1.44 0.00", "N -1.23 -2.14 -0.17"], "landing_from_above": ["Zr 0.00 0.00 2.32", "B -1.32 0.76 0.62", "B -2.50 2.89 0.07", "N -1.26 2.18 0.27", "B 1.25 -3.61 0.06", "B 0.00 -1.52 0.62", "N 1.26 -2.18 0.26", "B 1.32 0.76 0.62", "N 2.51 0.00 0.26", "B 0.00 2.89 0.19", "N 1.26 2.18 0.26", "N 0.00 4.33 0.01", "B 2.50 -1.45 0.19", "N 3.75 -2.16 0.01", "B 3.75 0.72 0.06", "N 5.00 0.00 -0.05", "B 2.50 2.89 0.06", "N 3.75 2.17 0.03", "N 2.50 4.33 -0.05", "B -3.75 0.72 0.06", "N -2.51 0.00 0.26", "N -3.75 2.17 0.03", "B -1.25 -3.61 0.06", "B -2.50 -1.45 0.19", "N -1.26 -2.18 0.26"], "landing_from_below": ["Zr 0.00 0.01 -2.30", "B -1.31 0.76 -0.60", "B -2.50 2.89 -0.05", "N -1.26 2.18 -0.24", "B 1.25 -3.61 -0.07", "B 0.00 -1.52 -0.61", "N 1.25 -2.18 -0.25", "B 1.32 0.76 -0.60", "N 2.51 0.00 -0.24", "B 0.00 2.89 -0.17", "N 1.26 2.18 -0.23", "N 0.00 4.33 0.01", "B 2.50 -1.44 -0.18", "N 3.75 -2.16 -0.01", "B 3.75 0.72 -0.05", "N 5.00 0.00 0.05", "B 2.50 2.89 -0.04", "N 3.75 2.17 -0.01", "N 2.50 4.33 0.07", "B -3.75 0.72 -0.06", "N -2.51 0.00 -0.25", "N -3.75 2.17 -0.03", "B -1.25 -3.61 -0.06", "B -2.50 -1.45 -0.18", "N -1.26 -2.18 -0.25"], "top_of_the_path": ["Zr 0.68 0.85 -0.02", "B -1.38 0.66 0.65", "B -2.49 2.90 0.46", "N -1.23 2.17 0.69", "B 1.26 -3.66 -0.16", "B 0.12 -1.47 -0.71", "N 1.29 -2.23 -0.32", "B 1.22 -0.18 -1.78", "N 2.50 -0.13 -0.68", "B 0.05 3.03 0.91", "N 1.34 2.43 1.07", "N 0.00 4.43 0.61", "B 2.55 -1.54 -0.37", "N 3.78 -2.21 -0.14", "B 3.69 0.71 -0.33", "N 4.96 0.00 -0.24", "B 2.51 2.97 0.45", "N 3.66 2.15 -0.02", "N 2.51 4.41 0.26", "B -3.78 0.73 0.18", "N -2.54 -0.01 0.24", "N -3.75 2.17 0.30", "B -1.23 -3.57 -0.36", "B -2.46 -1.42 -0.20", "N -1.21 -2.11 -0.52"]}, "run_times": ["relaxation with r²SCAN+rVV10 in our DFT code (2 atoms): 4 s on 8 vCPUs (AMD EPYC).", "starting structures, relaxed by the learned potential PET-MAD-S 1.6 (71 atoms): 65 s on 4 vCPUs (AMD EPYC).", "r²SCAN+rVV10 relaxations in our DFT code, with searches for lower electronic states, 26 runs (71 to 72 atoms): 63 to 429 s each on 16 vCPUs (AMD EPYC, Intel Xeon).", "a search for resting places and paths, by the learned potential PET-MAD-S 1.6 (72 atoms): 1,405 s on 8 vCPUs (AMD EPYC).", "r²SCAN+rVV10 climbing elastic band in our DFT code, with a search for lower electronic states at its top, 3 runs (72 atoms): 852 to 1,121 s each on 16 vCPUs (AMD EPYC, Intel Xeon).", "single points in our DFT code, with searches for lower electronic states, by r²SCAN+rVV10, rev-vdW-DF2, RPBE, 5 runs (1 to 72 atoms): 79 to 148 s each on 16 vCPUs (AMD EPYC).", "HSE06+rVV10 single point in our DFT code, started from r²SCAN+rVV10's, with searches for lower electronic states, 5 runs (1 to 72 atoms): 16 to 25 s each on one H200.", "single points in our DFT code, with searches for lower electronic states, by r²SCAN+rVV10 (71 atoms): 416 s on 16 vCPUs (Intel Xeon).", "r²SCAN+rVV10 single points of the free atom in our DFT code, from 2 starts of its spin, with searches for lower electronic states (1 atoms): 140 s on 8 vCPUs (AMD EPYC).", "rev-vdW-DF2 single points of the free atom in our DFT code, from 2 starts of its spin, with searches for lower electronic states (1 atoms): 121 s on 8 vCPUs (AMD EPYC).", "RPBE single points of the free atom in our DFT code, from 2 starts of its spin, with searches for lower electronic states (1 atoms): 100 s on 8 vCPUs (AMD EPYC).", "HSE06+rVV10 single points of the free atom in our DFT code, from 2 starts of its spin, with searches for lower electronic states (1 atoms): 246 s on 8 vCPUs (AMD EPYC).", "r²SCAN+rVV10 relaxation of the solid metal in our DFT code (2 atoms): 12 s on 8 vCPUs (AMD EPYC)."]}